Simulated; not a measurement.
{"formula": "MgCO3", "space_group": "R-3c", "property": "relaxed structure and ground state", "method": {"name": "AM05", "program": "VASP 6.6.1", "in_general": "The crystal is relaxed with density functional theory in VASP, a plane-wave PAW code, using AM05, a GGA functional, with spin. DFT starts from a learned potential's guess (PET-MAD or PET-OMat) where that lies near the starting structure, and from the starting structure too where the guess goes far. A few collinear magnetic orders are tried wherever a moment survives, and the relaxation keeps the starting symmetry unless such an order lowers it. All this is at 0 K, for perfectly ordered crystals, without zero-point energy, spin–orbit coupling, a Hubbard U or long-range dispersion forces. VASP gives the energies, forces and stresses, and our own optimiser moves the atoms and the cell, with the stress corrected for the finite cutoff."}, "values": {"volume_Å3_per_atom": 9.45, "density_g_per_cm3": 2.96, "band_gap_eV": 5.02, "least_direct_gap_eV": 5.69, "magnetic_order": "none"}, "structure": {"cell": {"a": 4.66, "c": 15.073}, "sites": [["Mg", "6b", 0, 0, 0], ["C", "6a", 0, 0, 0.25], ["O", "18e", 0.2766, 0, 0.25]], "relaxed_in": "AM05", "starting_structure": "a measured one from the Crystallography Open Database", "before_relaxation": {"space_group": "R-3c", "cell": {"a": 4.635, "c": 15.019}, "sites": [["Mg", "6b", 0, 0, 0], ["C", "6a", 0, 0, 0.25], ["O", "18e", 0.2778, 0, 0.25]]}}, "measured": ["Measured at 297 K: a = 4.635 Å and c = 15.019 Å (Markgraf and Reeder, American Mineralogist 70, 590, 1985; COD 9000971). The relaxed volume is 1.4% larger. In the measured cell, the relaxed fractional coordinates put every atom within 0.01 Å of its measured place."], "notes_on_the_results": {"notes": ["Relaxed MgCO₃: space group R-3c, 10 atoms in the primitive cell, 9.45 Å³ per atom, 2.96 g/cm³", "Neighbours: Mg has 6 O at 2.11 Å [MgO₆ octahedron]. C has 3 O at 1.29 Å. O has 1 C at 1.29 Å and 2 Mg at 2.11 Å. The shortest Mg–Mg distance is 3.68 Å.", "Elemental C couldn't be calculated in AM05, so there is no formation energy.", "Elemental O couldn't be calculated in AM05, so there is no formation energy.", "Magnetism: no moments survive from a start with parallel spins.", "Band gap (AM05): 5.02 eV, indirect, from a point near k = (0.31, 0.31, 0) to a point near k = (0, 0, 1.05). The least direct gap is 5.69 eV, at a point near k = (0.02, 0.02, 0.67). Here k is in the reciprocal axes of the conventional cell."]}, "run_times": {"this_calculation": ["VASP, AM05 single point, 2 runs (10 atoms): 18 s (4×4×4 k-mesh, spin-polarised, light settings) and 25 s (245 k-points) on 16 vCPUs.", "The learned potential PET-OMat, finite-difference Hessian to precondition DFT's relaxation (10 atoms): 9 s on 4 vCPUs (AMD EPYC).", "VASP, AM05 relaxation (10 atoms, 4×4×4 k-mesh, 3 steps): 33 s on 16 vCPUs (AMD EPYC).", "VASP, AM05 single point with band energies (10 atoms, 108 k-points, bands at 132 k-points): 51 s on 16 vCPUs (AMD EPYC).", "Together these used 34 vCPU-minutes."]}}